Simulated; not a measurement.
{"formula": "TiB", "space_group": "Pnma", "property": "relaxed structure and ground state", "method": {"name": "AM05", "program": "VASP 6.6.1", "in_general": "The crystal is relaxed with density functional theory in VASP, a plane-wave PAW code, using AM05, a GGA functional, with spin. DFT starts from a learned potential's guess (PET-MAD or PET-OMat) where that lies near the starting structure, and from the starting structure too where the guess goes far. A few collinear magnetic orders are tried wherever a moment survives, and the relaxation keeps the starting symmetry unless such an order lowers it. All this is at 0 K, for perfectly ordered crystals, without zero-point energy, spin–orbit coupling, a Hubbard U or long-range dispersion forces. VASP gives the energies, forces and stresses, and our own optimiser moves the atoms and the cell, with the stress corrected for the finite cutoff."}, "values": {"volume_Å3_per_atom": 10.37, "density_g_per_cm3": 4.7, "formation_energy_eV_per_atom": -0.888, "band_gap_eV": 0.0, "magnetic_order": "none"}, "structure": {"cell": {"a": 6.051, "b": 3.033, "c": 4.522}, "sites": [["Ti", "4c", 0.1774, 0.25, 0.1221], ["B", "4c", 0.0302, 0.25, 0.6002]], "relaxed_in": "AM05", "starting_structure": "a measured one from the Crystallography Open Database", "before_relaxation": {"space_group": "Pnma", "cell": {"a": 6.12, "b": 3.06, "c": 4.56}, "sites": [["Ti", "4c", 0.177, 0.25, 0.123], ["B", "4c", 0.029, 0.25, 0.603]]}}, "measured": ["Measured at an unlisted temperature: a = 6.120 Å, b = 3.060 Å and c = 4.560 Å (Wyckoff, Crystal Structures, volume 1, 1963; COD 9008946). The relaxed volume is 2.8% smaller. In the measured cell, the relaxed fractional coordinates put every atom within 0.02 Å of its measured place."], "notes_on_the_results": {"notes": ["Relaxed TiB: space group Pnma, 8 atoms in the primitive cell, 10.37 Å³ per atom, 4.70 g/cm³", "Neighbours: Ti has 7 B at 2.33 to 2.52 Å and 10 Ti at 2.85 to 3.24 Å. B has 2 B at 1.80 Å (114° apart) and 7 Ti at 2.33 to 2.52 Å.", "Formation energy: −0.888 eV per atom, from ω-Ti (space group P6/mmm; AM05 puts this form 16 meV per atom lower than hcp Ti) and α-rhombohedral B (space group R-3m).", "Magnetism: no moments. No lower state came from starting with parallel spins.", "Band gap (AM05): none, so it is a metal. The density of states at the Fermi level, averaged over about 0.1 eV, is 0.48 per eV per atom."]}, "run_times": {"this_calculation": ["VASP, AM05 single point, 4 runs (8 atoms): from 11 s (280 k-points, light settings) to 41 s (540 k-points) on 16 vCPUs (AMD EPYC), summing to 2.1 min.", "The learned potential PET-OMat, finite-difference Hessian to precondition DFT's relaxation, 2 runs (8 atoms): 9 s each on 4 vCPUs (Intel Xeon).", "VASP, AM05 relaxation, 2 runs (8 atoms): 94 s (240 k-points, 4 steps) and 95 s (540 k-points, 3 steps) on 16 vCPUs (AMD EPYC).", "VASP, AM05 single point with band energies (8 atoms, 540 k-points, bands at 212 k-points): 63 s on 16 vCPUs (AMD EPYC).", "Together these used 1.7 vCPU-hours."]}}